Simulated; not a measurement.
{"formula": "LaGa2Al3", "space_group": "C2/m", "property": "Bader charges", "method": {"name": "r²SCAN, with Bader's analysis of the density", "program": "our DFT code", "known_error": "In our tests on over 100 crystals, our DFT code's and VASP's mean charges of an element differed by 0.01 e in the median, and by about 0.3 e at most, in perchlorates, where our DFT code's match a calculation with all the electrons."}, "notes": ["Sites are numbered by element in the order of the structure's list, and are given only where an element's atoms differ by 0.05 e or more.", "A Bader charge is not an oxidation state: in a salt it's usually smaller, and in an alloy it also counts how the atoms share the space.", "Our own script averages the atoms' charges, and gives any maximum of the density on a bond between two like atoms of a non-metal or metalloid to those atoms.", "Electrons between the atoms, as in an electride, count as an atom's unless the density has a maximum there."], "values": {"mean_charges_e": {"La": 1.39, "Ga": -1.56, "Al": 0.58}, "charges_of_unlike_sites_e": {"Ga1": -1.49, "Ga2": -1.63, "Al1": 0.78, "Al2": 0.48, "Al3": 0.47}, "mean_basin_volumes_Å3": {"La": 23.9, "Ga": 25.9, "Al": 14.9}}, "structure": {"cell": {"a": 16, "b": 4.281, "c": 8.068, "beta": 119.4}, "sites": [["La", "4i", 0.152, 0, 0.0666], ["Ga", "4i", 0.1903, 0, 0.6973], ["Ga", "4i", 0.4789, 0, 0.8336], ["Al", "4i", 0.0383, 0, 0.3684], ["Al", "4i", 0.3095, 0, 0.5433], ["Al", "4i", 0.4133, 0, 0.3282]], "relaxed_in": "r²SCAN", "starting_structure": "a calculated one from the Alexandria database"}, "ground_state": {"method": "r²SCAN", "program": "our DFT code", "energy_above_hull_meV_per_atom": 78, "magnetic_order": "none"}, "run_times": {"this_property": ["Our DFT code, r²SCAN single point with Bader charges (12 atoms, 384 k-points): 18 s on 16 vCPUs (AMD EPYC)."]}}